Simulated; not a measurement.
{"material": "amorphous SiO₂/largely crystalline HfO₂ with an oxide layer of 50% In and 50% Sn", "family": "dipole layers between amorphous silica and largely crystalline hafnia", "design": {"dopant": "Sn", "codopant": "In", "share": 50}, "added_cations_1e14_per_cm2": {"In": 3.63, "Sn": 3.63}, "method": "Learned potentials made this structure. NEP89 quenched the two films, and PET-MAD relaxed them, and then, with every mass set to 25 u, melted the middle of the stack at 5000 K, held it at 3200 K for 4.5 ps, cooled it to 1400 K in 9 ps and then to 100 K, and relaxed it. r²SCAN at 500 eV (PAW, Γ point, dipole correction) then relaxed it for up to 12 steps, towards 0.12 eV/Å. Atoms tagged 0 stayed where the potentials put them, and those tagged 2 moved as one body. The undoped stacks' and crystalline oxides' values were calculated beforehand in the DFT code, with the same PAW files. A threshold shift is the vacuum step of a blank, which is the same stack with a layer of HfO₂, less this stack's.", "check_against_measurements": "This method missed its check: for six elements, differences between mean shifts were 0.32 V off, where 0.25 was allowed and predicting no change gives 0.44. That supports a large change's direction, and not its size. The other quantities are unchecked. No measured shift was compared for In. No measured shift was compared for Sn.", "limits": "There is no silicon channel, gate metal or fixed charge, and the layer was put at the interface by hand. The potentials have no explicit long-range electrostatics. PET-MAD's energies favour large dipoles more than r²SCAN's do, so it probably exaggerates differences between layers. The slab's free faces can set its gap. The melt's height is fixed by an assumed volume for each oxide, which the added thickness mostly repeats.", "note": "This is one small glass. Its step scatters from glass to glass by 0.6 to 1.2 V, depending on the layer, so only the mean of many is a prediction. A state's shares are as the DFT code divides it among the atoms, and another division would give other shares.", "zero_of_the_shifts": "The blank only adds HfO₂ to HfO₂, which should shift nothing, yet its vacuum step lies 0.26 ± 0.05 V from that of the stack with no layer, for an unknown cause. So the zero of these shifts is unsure by about that much, and those from the blank were mostly more negative than the measured ones. This layer's mean shift is negative from the blank and positive from the stack with no layer, so the calculation doesn't show which way it moves a threshold.", "threshold_shift_of_all_cells_V": {"mean": -0.106, "standard_error": 0.069, "cells": 125, "mean_from_the_stack_with_no_layer": 0.149}, "r2SCAN": {"vacuum_step_hafnia_less_silica_eV": -0.658, "slab_gap_eV": 2.209, "highest_filled_state_shares": {"O": 0.96, "Si": 0.0, "Hf": 0.04, "Sn": 0.0, "In": 0.0}, "lowest_empty_state_shares": {"O": 0.57, "Si": 0.05, "Hf": 0.01, "Sn": 0.24, "In": 0.13}, "threshold_shift_V": -0.886, "largest_force_left_eV_per_angstrom": 0.084, "dopants": {"In": {"effective_coordination_number": 4.23, "oxygen_bond_angstrom": 2.1, "share_of_its_oxygens_on_Si": 0.39, "share_of_its_oxygens_on_Hf": 0.5}, "Sn": {"effective_coordination_number": 5.14, "oxygen_bond_angstrom": 2.039, "share_of_its_oxygens_on_Si": 0.53, "share_of_its_oxygens_on_Hf": 0.41}}, "Si_O_Si_bridges": 38, "oxygens_on_one_Si": 20, "O_O_bonds": 0}, "structure_from_the_learned_potentials": {"cell_angstrom": [10.5, 10.5, 29.0], "elements": "O Si Si Si O O O Si O O O O O O O Si O O Si Si O O Si O O Si O O Si O Si O Si O Si O O O Si O O O O O Si Si O O O Si O O O O Si O O Si O O O O O Si O Si O Si Si Si O O O O O Hf O Hf O O Hf Hf Hf Hf Hf O O O Hf O O O O Hf O Hf O O O O O O O O O O O O O Hf O Hf Hf O Hf Hf O O O O Hf Hf O O O Hf O O Hf O Hf Hf Hf O O O Hf O O O O Hf O O O O O O O O Sn O O O Sn In O Sn O In O Sn O O In In", "tags": "1110101001101010110001001000111010000111111011110110101010000101001110101111211111112121212222212212122212221221222111112111222111222211221221211111111111111111111111", "positions_angstrom": [[3.639, 5.609, 14.03], [6.276, 10.076, 10.123], [3.442, 6.053, 15.577], [6.634, 8.382, 7.422], [0.302, 8.002, 14.54], [3.826, 2.789, 8.737], [7.676, 10.394, 10.929], [9.465, 2.589, 8.19], [0.504, 2.255, 7.726], [10.028, 4.26, 15.686], [9.949, 9.733, 12.5], [0.215, 10.23, 7.684], [5.229, 9.163, 11.064], [9.564, 5.928, 6.003], [5.366, 0.963, 9.91], [0.152, 10.073, 6.048], [2.13, 0.419, 12.411], [5.347, 3.574, 10.784], [8.408, 1.641, 5.753], [4.251, 2.934, 7.198], [5.741, 6.997, 7.424], [3.134, 8.564, 12.649], [5.97, 5.375, 7.345], [7.142, 5.053, 6.281], [6.761, 5.726, 11.391], [5.689, 0.572, 6.015], [8.088, 7.968, 6.879], [10.138, 7.206, 8.313], [1.694, 1.493, 11.323], [8.924, 6.005, 12.877], [5.745, 5.089, 10.285], [8.391, 1.663, 7.388], [0.308, 7.85, 9.639], [6.766, 9.087, 8.864], [2.854, 0.858, 6.061], [1.548, 0.157, 5.389], [4.211, 0.313, 5.345], [1.387, 0.84, 9.889], [7.46, 6.756, 12.436], [8.073, 2.556, 12.045], [1.888, 8.176, 9.608], [5.249, 1.294, 12.686], [9.623, 4.386, 10.93], [4.683, 4.481, 6.898], [7.062, 2.759, 16.564], [3.291, 9.173, 15.828], [6.435, 2.465, 15.102], [9.271, 2.176, 9.727], [3.076, 2.492, 6.136], [9.312, 1.061, 15.735], [6.582, 7.242, 13.683], [6.43, 4.784, 8.781], [8.046, 7.995, 11.595], [9.149, 4.119, 7.794], [10.156, 5.592, 11.811], [2.651, 0.53, 7.671], [0.842, 5.244, 12.877], [9.586, 7.378, 6.78], [9.504, 0.503, 5.355], [8.792, 3.213, 5.354], [6.974, 1.133, 5.164], [3.066, 2.457, 11.183], [6.045, 9.573, 6.51], [4.475, 2.353, 10.176], [5.433, 1.809, 7.052], [8.686, 4.574, 6.3], [0.372, 1.305, 16.186], [8.912, 9.331, 11.314], [9.406, 2.797, 11.214], [1.196, 0.878, 8.305], [3.264, 9.844, 17.322], [10.424, 8.464, 5.882], [8.161, 2.463, 20.158], [9.01, 1.438, 14.218], [1.523, 2.646, 20.29], [1.212, 3.386, 16.304], [10.16, 1.098, 22.02], [4.678, 6.107, 18.504], [0.844, 7.417, 19.914], [0.634, 4.247, 18.246], [3.341, 3.178, 19.549], [8.442, 5.836, 17.447], [1.422, 6.203, 18.404], [6.867, 8.445, 19.112], [6.66, 4.877, 23.409], [0.451, 9.317, 17.808], [4.911, 8.829, 23.773], [4.892, 2.009, 20.234], [4.911, 7.461, 22.303], [6.232, 2.112, 17.817], [3.155, 3.626, 21.823], [6.659, 6.344, 22.014], [10.163, 3.626, 21.826], [10.159, 4.875, 23.412], [3.158, 1.097, 22.018], [6.872, 8.579, 15.253], [4.907, 3.579, 23.774], [1.412, 8.825, 23.775], [6.784, 6.333, 18.592], [10.159, 6.345, 22.018], [5.01, 7.571, 20.027], [1.412, 3.578, 23.786], [1.409, 0.768, 23.835], [8.409, 0.772, 23.834], [2.569, 2.366, 17.794], [8.406, 6.023, 23.832], [6.667, 3.624, 21.826], [4.911, 0.77, 23.827], [2.231, 5.227, 16.335], [4.91, 2.21, 22.302], [6.667, 8.874, 21.82], [1.455, 0.621, 17.97], [1.409, 7.46, 22.3], [1.408, 6.022, 23.833], [8.41, 7.462, 22.301], [9.877, 8.906, 19.644], [10.337, 1.364, 18.815], [0.005, 6.564, 16.958], [2.168, 9.999, 14.995], [6.307, 8.55, 17.139], [10.16, 10.122, 23.406], [3.582, 9.122, 19.366], [2.046, 10.291, 19.683], [8.43, 7.663, 20.315], [3.161, 6.346, 22.018], [6.662, 10.125, 23.405], [10.162, 8.874, 21.819], [5.4, 10.003, 19.316], [6.62, 1.148, 19.476], [8.058, 10.138, 19.454], [1.409, 2.213, 22.309], [8.412, 2.214, 22.307], [3.159, 10.122, 23.405], [8.415, 3.58, 23.784], [8.931, 4.872, 19.194], [8.477, 1.97, 16.765], [3.158, 4.874, 23.41], [6.663, 1.096, 22.015], [2.928, 5.099, 19.161], [4.911, 6.022, 23.836], [8.413, 8.828, 23.776], [10.162, 3.136, 19.616], [3.159, 8.874, 21.818], [8.777, 7.999, 18.064], [8.735, 9.96, 15.835], [5.159, 4.368, 19.385], [4.43, 6.034, 10.217], [0.135, 6.796, 10.888], [2.115, 2.916, 14.651], [0.399, 2.349, 11.792], [1.265, 9.376, 13.34], [6.81, 9.986, 13.74], [2.92, 7.607, 15.666], [8.398, 7.149, 15.636], [9.913, 8.441, 16.386], [2.637, 4.082, 13.176], [7.335, 4.336, 16.826], [4.771, 9.905, 13.023], [3.067, 7.449, 18.338], [3.543, 7.782, 10.719], [9.843, 9.103, 10.012], [7.145, 1.526, 13.484], [4.741, 5.926, 16.526], [4.737, 9.322, 15.005], [7.081, 4.526, 19.971], [10.243, 5.97, 14.689]]}, "structure_after_r2SCAN": {"cell_angstrom": [10.5, 10.5, 29.0], "elements": "O Si Si Si O O O Si O O O O O O O Si O O Si Si O O Si O O Si O O Si O Si O Si O Si O O O Si O O O O O Si Si O O O Si O O O O Si O O Si O O O O O Si O Si O Si Si Si O O O O O Hf O Hf O O Hf Hf Hf Hf Hf O O O Hf O O O O Hf O Hf O O O O O O O O O O O O O Hf O Hf Hf O Hf Hf O O O O Hf Hf O O O Hf O O Hf O Hf Hf Hf O O O Hf O O O O Hf O O O O O O O O Sn O O O Sn In O Sn O In O Sn O O In In", "tags": "1110101001101010110001001000111010000111111011110110101010000101001110101111211111112121212222212212122212221221222111112111222111222211221221211111111111111111111111", "positions_angstrom": [[3.834, 5.265, 13.801], [6.293, 10.014, 10.14], [3.58, 5.637, 15.355], [6.634, 8.382, 7.422], [0.449, 7.61, 14.406], [3.826, 2.789, 8.737], [7.701, 10.279, 10.984], [9.465, 2.589, 8.19], [0.504, 2.255, 7.726], [10.213, 3.699, 15.311], [9.955, 9.389, 12.54], [0.215, 10.23, 7.684], [5.249, 9.051, 11.011], [9.564, 5.928, 6.003], [5.383, 0.89, 9.862], [0.152, 10.073, 6.048], [2.064, 0.2, 12.364], [5.328, 3.468, 10.78], [8.408, 1.641, 5.753], [4.251, 2.934, 7.198], [5.741, 6.997, 7.424], [3.184, 8.379, 12.564], [5.97, 5.375, 7.345], [7.142, 5.053, 6.281], [6.871, 5.5, 11.329], [5.689, 0.572, 6.015], [8.088, 7.968, 6.879], [10.138, 7.206, 8.313], [1.671, 1.332, 11.337], [9.082, 5.876, 12.733], [5.762, 4.975, 10.285], [8.391, 1.663, 7.388], [0.383, 7.844, 9.596], [6.766, 9.087, 8.864], [2.854, 0.858, 6.061], [1.548, 0.157, 5.389], [4.211, 0.313, 5.345], [1.386, 0.767, 9.871], [7.587, 6.556, 12.316], [8.121, 2.545, 12.034], [1.956, 8.177, 9.486], [5.295, 1.054, 12.572], [9.757, 4.299, 10.791], [4.683, 4.481, 6.898], [7.144, 2.295, 16.399], [3.42, 8.752, 15.715], [6.499, 2.091, 14.942], [9.265, 2.105, 9.702], [3.076, 2.492, 6.136], [9.398, 0.642, 15.506], [6.677, 7.014, 13.538], [6.43, 4.784, 8.781], [8.069, 7.798, 11.399], [9.149, 4.119, 7.794], [10.319, 5.494, 11.677], [2.651, 0.53, 7.671], [1.018, 5.055, 12.689], [9.586, 7.378, 6.78], [9.504, 0.503, 5.355], [8.792, 3.213, 5.354], [6.974, 1.133, 5.164], [3.07, 2.298, 11.178], [6.045, 9.573, 6.51], [4.473, 2.252, 10.15], [5.433, 1.809, 7.052], [8.686, 4.574, 6.3], [0.467, 0.839, 15.927], [8.938, 9.162, 11.302], [9.447, 2.741, 11.178], [1.196, 0.878, 8.305], [3.404, 9.352, 17.225], [10.424, 8.464, 5.882], [8.277, 1.909, 19.881], [9.081, 1.052, 14.0], [1.634, 2.054, 20.001], [1.372, 2.864, 15.989], [10.278, 0.483, 21.752], [4.776, 5.576, 18.297], [0.94, 6.832, 19.631], [0.74, 3.697, 17.938], [3.455, 2.632, 19.292], [8.504, 5.393, 17.274], [1.533, 5.649, 18.112], [6.964, 7.921, 18.987], [6.778, 4.262, 23.14], [0.57, 8.798, 17.547], [5.029, 8.214, 23.505], [4.987, 1.452, 19.974], [5.029, 6.846, 22.034], [6.32, 1.568, 17.602], [3.274, 3.012, 21.554], [6.778, 5.73, 21.746], [10.281, 3.012, 21.557], [10.277, 4.261, 23.143], [3.276, 0.483, 21.749], [6.988, 8.269, 15.138], [5.025, 2.965, 23.505], [1.53, 8.211, 23.506], [6.872, 5.843, 18.402], [10.277, 5.731, 21.75], [5.093, 7.005, 19.824], [1.53, 2.964, 23.517], [1.527, 0.154, 23.567], [8.528, 0.157, 23.566], [2.695, 1.826, 17.52], [8.524, 5.409, 23.564], [6.785, 3.01, 21.557], [5.029, 0.155, 23.559], [2.318, 4.81, 16.036], [5.028, 1.596, 22.033], [6.785, 8.259, 21.551], [1.565, 0.1, 17.755], [1.527, 6.846, 22.032], [1.527, 5.407, 23.564], [8.528, 6.848, 22.032], [10.018, 8.369, 19.415], [10.415, 0.815, 18.544], [0.06, 6.052, 16.721], [2.297, 9.634, 14.938], [6.409, 8.116, 16.993], [10.278, 9.508, 23.137], [3.646, 8.565, 19.232], [2.025, 9.677, 19.476], [8.571, 7.094, 20.063], [3.28, 5.732, 21.75], [6.78, 9.511, 23.136], [10.28, 8.26, 21.55], [5.478, 9.452, 19.208], [6.718, 0.582, 19.256], [8.166, 9.603, 19.286], [1.527, 1.598, 22.041], [8.53, 1.6, 22.039], [3.277, 9.507, 23.136], [8.533, 2.966, 23.516], [9.055, 4.359, 18.965], [8.573, 1.523, 16.561], [3.277, 4.26, 23.141], [6.782, 0.482, 21.746], [3.03, 4.538, 18.865], [5.03, 5.408, 23.567], [8.531, 8.214, 23.507], [10.278, 2.589, 19.329], [3.277, 8.259, 21.549], [8.874, 7.534, 17.853], [8.821, 9.542, 15.62], [5.268, 3.828, 19.152], [4.453, 5.92, 10.246], [0.302, 6.743, 10.815], [2.311, 2.514, 14.331], [0.402, 2.229, 11.779], [1.323, 9.095, 13.293], [6.856, 9.732, 13.625], [3.09, 7.195, 15.477], [8.466, 6.719, 15.445], [9.967, 7.976, 16.174], [2.793, 3.801, 12.928], [7.43, 3.858, 16.694], [4.853, 9.677, 12.992], [3.172, 6.918, 18.134], [3.563, 7.679, 10.63], [9.914, 9.079, 10.013], [7.223, 1.265, 13.3], [4.85, 5.428, 16.319], [4.854, 8.988, 14.91], [7.199, 3.931, 19.712], [10.417, 5.53, 14.55]]}, "run_times": ["melt and quench of 2 cells with the learned potential PET-MAD, 64 runs (166 atoms): 2,500 to 6,075 s each on 4 vCPUs (AMD EPYC, Intel Xeon).", "r²SCAN relaxation, 127 runs (166 atoms): 131 to 1,155 s each on 16 vCPUs (AMD EPYC, Intel Xeon).", "HSE06 single point, 4 runs (166 atoms): 437 to 1,219 s each on 16 vCPUs (AMD EPYC, Intel Xeon)."]}